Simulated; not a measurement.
{"formula": "Zr4Sb2AsP", "space_group": "P-3m1", "property": "electric field gradients and quadrupole couplings", "method": {"name": "r²SCAN", "program": "dft", "known_error": "In our tests on 74 crystals, 83 quadrupole couplings of various elements lay typically 10% from the measured ones, and within 25% four times in five, though small ones can be far off."}, "notes": ["The gradients are for atoms at rest. Vzz is the tensor's principal value of largest size. A coupling is the size of eQVzz/h, for the isotope's tabulated quadrupole moment Q (Stone, IAEA, INDC(NDS)-0833, 2021). A site's number counts its element's sites in the structure's order.", "Spin–orbit coupling is left out, which can move the gradients at and beside Sb. In our tests it moved some heavy elements' by next to nothing, and Bi's in Bi₂Se₃ by over half.", "At Zr1, Zr2, Sb and P, a coarser mesh of k-points may change the gradient by up to a quarter, or by 0.04 × 10²¹ V/m² where it is small."], "values": {"sites": {"Zr1": {"Vzz_1e21_V_per_m2": -2.06, "asymmetry": 0.0, "isotope": "91Zr", "quadrupole_coupling_size_MHz": 8.79, "highest_NQR_line_MHz": 2.64}, "Zr2": {"Vzz_1e21_V_per_m2": -2.11, "asymmetry": 0.0, "isotope": "91Zr", "quadrupole_coupling_size_MHz": 9.0, "highest_NQR_line_MHz": 2.7}, "Sb": {"Vzz_1e21_V_per_m2": -4.35, "asymmetry": 0.0, "isotope": "121Sb", "quadrupole_coupling_size_MHz": 57.1, "highest_NQR_line_MHz": 17.1}, "As": {"Vzz_1e21_V_per_m2": 1.64, "asymmetry": 0.0, "Vzz_axis": "along c", "isotope": "75As", "quadrupole_coupling_size_MHz": 12.3, "highest_NQR_line_MHz": 6.16}, "P": {"Vzz_1e21_V_per_m2": 0.5, "asymmetry": 0.0}}}, "structure": {"cell": {"a": 3.886, "c": 13.368}, "sites": [["Zr", "2d", "1/3", "2/3", 0.1097], ["Zr", "2d", "1/3", "2/3", 0.3992], ["Sb", "2d", "1/3", "2/3", 0.7468], ["As", "1a", 0, 0, 0], ["P", "1b", 0, 0, 0.5]], "relaxed_in": "r²SCAN", "starting_structure": "a calculated one from the Open Quantum Materials Database"}, "ground_state": {"method": "r²SCAN", "program": "dft", "energy_above_hull_meV_per_atom": 2, "magnetic_order": "none"}, "notes_on_the_results": {"notes": ["By Löwdin's projections, As's p orbital along the axis of Vzz holds 1.29 electrons, and the two across it 1.29 each on average. These counts move charge from anions to cations, so they compare only between sites with like neighbours, and to about 0.03 electron. In our tests an imbalance of under 0.2 electron followed the gradient poorly."]}, "run_times": {"this_property": ["r²SCAN single point with electric field gradients, 2 runs (8 atoms): 10 s (1,280 k-points) and 18 s (2,592 k-points) on 16 vCPUs (AMD EPYC).", "r²SCAN single point (8 atoms, 676 k-points): 22 s on 4 vCPUs (AMD EPYC).", "Together these used 8.9 vCPU-minutes."]}}